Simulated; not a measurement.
{"formula": "K2CoF4", "space_group": "C2/m", "property": "effective masses", "method": {"name": "r²SCAN+U without spin–orbit coupling or phonons, as the bare bands' conductivity masses, averaged over each edge's carriers at 300 K", "program": "The DFT code and BoltzTraP2 26.3.1"}, "notes": ["A carrier's mass is the harmonic mean over directions.", "The distance to the next band is the least at one k-point, among the states within 0.1 eV of the edge.", "The moments are held in their order, which a real crystal may have lost at 300 K. Another order, even of nearly the same energy, can halve or double a heavy mass.", "Values are capped at 50 mₑ. A heavier mass is only rough, and the interpolation's noise can make it far too light.", "These masses can depend strongly on the U, and with the same U two codes differed by a quarter in one of our tests. Real carriers in such a crystal may hop as small polarons, which are left out.", "The remaining notes are on the crystal's structure and ground state.", "In our tests on five chlorides and bromides, the gap in r²SCAN with a U was up to 1.5 eV too narrow. We have tested no fluoride, whose gap may be several eV too narrow.", "r²SCAN+U can choose the wrong magnetic order, or give one to a crystal that really has none.", "With a U, an order of the d orbitals can distort a crystal far more than it really does."], "caution": "Some of these results are doubtful; see the notes after them.", "values": {"electron_mass_mₑ": "over 50", "electron_masses_by_direction_mₑ": {"along b": "over 50", "along a": "over 50", "normal to the ab plane": "over 50"}, "electron_density_of_states_mass_mₑ": 39, "effective_density_of_conduction_states_at_300_K_per_cm3": 6.1e+21, "distance_to_the_next_conduction_band_of_its_spin_eV": 0.7, "hole_mass_mₑ": 24, "hole_masses_by_direction_mₑ": {"along b": 15, "along a": 21, "normal to the ab plane": "over 50"}, "hole_density_of_states_mass_mₑ": 14, "effective_density_of_valence_states_at_300_K_per_cm3": 1.4e+21, "distance_to_the_next_valence_band_of_its_spin_eV": 0.0}, "structure": {"cell": {"a": 5.738, "b": 5.749, "c": 7.132, "beta": 113.69}, "sites": [["K", "4i", 0.3528, 0, 0.7103], ["Co", "2a", 0, 0, 0], ["F", "4e", 0.25, 0.25, 0], ["F", "4i", 0.1527, 0, 0.3111]], "relaxed_in": "r²SCAN+U (U = 2.3 eV on Co)", "starting_structure": "a calculated one from the Materials Project"}, "ground_state": {"method": "r²SCAN+U", "program": "dft", "energy_above_hull_meV_per_atom": 0, "magnetic_order": "antiferromagnetic"}, "notes_on_the_results": {"notes": ["Electrons: 200 mₑ along b, 390 along a and 7200 normal to the ab plane, with a harmonic mean of 390. Their density-of-states mass, with all bands and valleys, is 38.9 mₑ. At the edge's own wavevector, the next band of its spin lies 1.26 eV higher. Among the states within 0.1 eV of the edge, that vertical distance falls to about 0.70 eV.", "Holes: 14.8 mₑ along b, 20.7 along a and 120 normal to the ab plane, with a harmonic mean of 24.1. Their density-of-states mass, with all bands and valleys, is 14.5 mₑ. At the edge's own wavevector, the next band of its spin lies 0.09 eV lower. Among the states within 0.1 eV of the edge, that vertical distance falls to zero.", "HSE06 puts a band edge in another valley, so the masses may differ from these.", "The magnetic cell is twice as large as the crystal's primitive cell. That folds the bands, so the next band can be the same one, brought from another wavevector.", "The remaining notes are on the crystal's structure and ground state.", "The crystal's structure is within 0.1 Å of space group I4/mmm.", "The crystal's relaxation began in space group I4/mmm with 7 atoms in the primitive cell, and didn't keep that symmetry."], "on_the_method": {"known_error": "We have no test on magnets or on bands as narrow as its electrons' and holes', whose masses depend strongly on the functional and the U, and whose real carriers often hop as small polarons."}}, "run_times": {"this_property": ["r²SCAN+U single point with band energies, 4 runs (14 atoms, 192 k-points, spin-polarised): from 17 s (bands at 78 k-points) to 39 s (bands at 320 k-points) on 16 vCPUs (AMD EPYC), summing to 1.8 min.", "BoltzTraP2, band interpolation and Boltzmann transport (14 atoms, 6 bands, 92 irreducible k-points): 5 s on 4 vCPUs (Intel Xeon).", "Together these used 29 vCPU-minutes."]}}